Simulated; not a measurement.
{"compound": "Y(C5HMe4)3", "formula": "C27H39Y", "g_per_mol": 452.5, "ligands_with_charges_guessed_from_their_bond_lengths": {"C5HMe4": "Cc1c(C)c(C)[cH-]c1C, bound by 5 C"}, "crystal": "The start is a measured structure (at 123 K, Soller et al., 2016, doi:10.1021/acs.macromol.5b01937; COD 1554157). As it's used here, it's in R-3 and is made of molecules, with 2 C27H39Y in a primitive cell.", "method": "Plane-wave PAW DFT in VASP 6.6.1, at 520 eV, without spin–orbit coupling. rev-vdW-DF2 relaxed the crystal, with its cell and in its starting symmetry unless a mode at Γ proved clearly unstable, and the free molecule. r²SCAN-D4, r²SCAN+rVV10 and, in all but the dearest crystals, PBE0-D4 are single points on those structures. The compound is taken to stay this crystal and to evaporate whole: melting, other crystal forms, the loss of a ligand and decomposition weren't calculated, so a value doesn't show that it can be sublimed. Each molecule is in a cube that keeps it over 9 Å from its images, with a dipole correction. The crystal's k-mesh is 2×2×2 for its energies, in a primitive cell of 10.4×10.4×10.4 Å, and repeats over at least 10.5 Å for its relaxation. PBE0's exact exchange is cut off at 7 Å in both phases. No larger or smaller molecule was tried in the vapour. Every method shares rev-vdW-DF2's harmonic vibrations. The crystal has no thermal expansion or disorder, which overstates the entropy of sublimation and the pressure. The gas is ideal, with one conformer and any mirror image. Above its melting point the real pressure is the liquid's, which is lower. The vibrations come from finite differences, of 0.015 Å in the gas and 0.015 Å in the crystal, in a cell of 134 atoms at one k-point, with Phonopy and no dipole–dipole correction. Imaginary modes count as real, and none as under 8 cm⁻¹. By our own approximation, each group that can turn has a weak further spring, so that its entropy tends to a free rotor's and doesn't grow without limit.", "known_errors": ["In a check against measurements, rev-vdW-DF2 met our marks for enthalpies and temperatures, but missed our mark for changes between like compounds. They're mostly halides, carbonyls, cyclopentadienyls and β-diketonates, with no amide or alkoxide. Some vibrations, single points and gases' shapes were redone after its first scores.", "On 69 measured crystals the enthalpy's mean error was 13% in rev-vdW-DF2, 13% in r²SCAN-D4, 19% in r²SCAN+rVV10 and 11% in PBE0-D4, with biases of +8%, +3%, +17% and +3%. Part of that is the measurements', as two of one compound differ by 13% on average, in the 39 that have several. In rev-vdW-DF2 the change between 92 like pairs was off by 14 kJ/mol (81% of its mean size), with the right sign in 40 of the 53 changes of 10 kJ/mol or more.", "On 29, the kelvins at which a measured pressure is reached were off by 8%, 12%, 8% and 12%, in that order of methods, and the pressures by a mean 1.0, 1.6, 1.0 and 1.7 powers of ten. For the 16 metal-organics, hypothetical packings included, log10 of the calculated pressure over the measured one averaged +1.2, +1.9, +0.1 and +2.4, and 9 M(acac)3's entropies of sublimation were 12 to 20% too high, which r²SCAN+rVV10's high enthalpies offset.", "Hypothetical packings were off by 24% in 25 enthalpies and 15% in 6 temperatures, in rev-vdW-DF2. The worst temperature, ZrBr4's, was off by -44%.", "A second DFT program, our DFT code, repeated 44 early crystals' static energies on the same structures. It differed by a mean 1.5% in r²SCAN+rVV10, but was always lower in rev-vdW-DF2: by 4 to 7% for compounds with carbon, and by up to 18% for halides.", "In small crystals, 680 eV (six tested) or finer grids (five) moved the static energies by 0.6% at most. Another 3 Å on the least vacuum and the mesh's least repeat (eleven) moved them by up to 0.3%, or 2% in SbI3. A larger cell for the vibrations moved six crystals' entropies by up to 1.6%, and their lowest optical modes by up to 7%, but in 39 whose first cell had forces of over 0.04 eV/Å it moved the entropy by up to 6%, and in 17 of those a low mode by 10 to 58%. ", "For a random 30 early molecules of over 35 atoms, a longer search of the gas's shapes, from another seed, gained at most 0.6 kJ/mol (0.3% of the static energy). "], "spin": {"net_unpaired_electrons": "0", "about": "The lowest that was found in r²SCAN, for the molecule in its starting shape. It's held in both phases, with the crystal's molecules parallel.", "others_in_kJ_per_mol_above_it": {"2": 210}}, "sublimation": [{"change": "Y(C5HMe4)3, crystal → Y(C5HMe4)3, gas", "static_energy_kJ_per_mol": {"rev-vdW-DF2": 153.0, "r²SCAN-D4": 133.2, "r²SCAN+rVV10": 159.4, "PBE0-D4": 122.9, "range": "36.5 kJ/mol, 26% of their mean size"}, "enthalpy_at_298_K_kJ_per_mol": {"rev-vdW-DF2": 148.7, "r²SCAN-D4": 128.9, "r²SCAN+rVV10": 155.1, "PBE0-D4": 118.6, "range": "36.5 kJ/mol, 26% of their mean size"}, "entropy_at_298_K_and_1_bar_J_per_mol_K": 237, "zero_point_change_kJ_per_mol": -3.5}], "vapour_pressure_over_the_crystal": {"°C": [25, 200, 250, 300], "log10_Pa": {"r²SCAN-D4": [-5.2, 3.0, 4.4, 5.4], "r²SCAN+rVV10": [-9.8, 0.1, 1.7, 3.1], "PBE0-D4": [-3.4, 4.2, 5.4, 6.4]}, "K_at_which_it_is_133_Pa_(1_Torr)": {"rev-vdW-DF2": 514, "r²SCAN-D4": 444, "r²SCAN+rVV10": 537, "PBE0-D4": 408, "range": "129 K, 27% of their mean size"}}, "parts_of_the_first_static_energy_kJ_per_mol": {"parting_the_rigid_molecules_in_rev-vdW-DF2": 157.3, "their_relaxing_in_the_gas_in_rev-vdW-DF2": -4.2, "the_D4_term_of_r²SCAN-D4": 90.7, "the_D4_term_of_PBE0-D4": 143.2}, "in_rev-vdW-DF2": {"mean_bonds_Å": {"measured": {"Y–C": 2.724}, "relaxed_crystal": {"Y–C": 2.719}, "gas": {"Y–C": 2.718}}, "crystal": {"density_g_per_cm3": 1.336, "short_contacts_between_molecules_Å": {"C···H": 2.7, "H···H": 2.19, "C···C": 3.55}, "lowest_optical_modes_at_Γ_cm-1": "34 42 47 47 47 47 55 60 60 69 69 75", "space_group": "R-3", "hall_symbol": "-R 3", "cell_Å_and_degrees": [15.373, 15.373, 16.489, 90.0, 90.0, 120.0], "fractional_sites": "Y 0.0000 0.0000 0.2509; C 0.0212 0.8439 0.4084; C 0.6887 0.1753 0.4272; C 0.2343 0.0058 0.3490; C 0.9033 0.3396 0.4889; C 0.9911 0.8247 0.2511; C 0.0487 0.8735 0.3212; C 0.0493 0.8728 0.1809; C 0.1454 0.9498 0.2944; C 0.1461 0.9493 0.2082; H 0.9518 0.7706 0.4135; H 0.0095 0.8985 0.4437; H 0.0817 0.8380 0.4394; H 0.7090 0.2402 0.3868; H 0.6078 0.1229 0.4200; H 0.7284 0.1373 0.4033; H 0.2684 0.9590 0.3633; H 0.2136 0.0254 0.4073; H 0.2937 0.0759 0.3215; H 0.8833 0.3382 0.4246; H 0.9532 0.3072 0.4922; H 0.9498 0.4188 0.5071; H 0.9155 0.7603 0.2516"}, "gas": {"Y(C5HMe4)3": {"search": "The learned potential OrbMol-v2 relaxed 32 shaken starts, with any groups turned, and no other isomer tried. DFT relaxed the shape that it has in the crystal's start, and the potential's lowest. They ended within 0.3 kJ/mol.", "ligand_atoms_at_bonding_distance": "Y has 15 C", "dipole_D": 0.03, "symmetry_within_0.3_Å": {"symmetry_number": 3}, "lowest_modes_cm-1": "40 40 57 64 74 81 81 84 84 93 93 102", "structure_Å": "Y 0.000 0.000 0.000; C -2.521 0.232 -2.655; C 2.625 -0.330 -2.541; C -2.844 -1.932 1.280; C 2.302 -2.494 1.394; C -2.354 2.543 1.205; C 2.792 1.981 1.319; C -1.862 -2.783 -2.055; C 1.307 -3.129 -1.984; C -1.691 -0.082 3.545; C 1.477 -0.428 3.615; C -1.199 3.384 -1.596; C 1.969 3.038 -1.526; C 0.095 0.344 -2.610; C -0.286 -2.420 1.000; C 0.191 2.076 1.610; C -1.144 -0.317 -2.400; C 1.153 -0.568 -2.349; C -1.382 -1.697 1.542; C 0.915 -1.948 1.593; C -0.919 2.390 0.781; C 1.378 2.140 0.832; C -0.852 -1.678 -2.074; C 0.560 -1.832 -2.043; C -0.860 -0.814 2.537; C 0.552 -0.968 2.569; C -0.406 2.723 -0.510; C 1.005 2.569 -0.479; H -2.476 1.279 -2.982; H -3.181 0.188 -1.769; H -3.033 -0.341 -3.449; H 3.221 -0.510 -1.627; H 2.821 0.701 -2.865; H 3.036 -1.003 -3.315; H -2.990 -2.725 0.535; H -3.374 -1.032 0.915; H -3.366 -2.244 2.202; H 3.029 -1.731 1.056; H 2.306 -3.303 0.652; H 2.703 -2.906 2.336; H -2.479 2.314 2.271; H -3.049 1.891 0.641; H -2.705 3.578 1.046; H 2.818 1.736 2.388; H 3.364 2.915 1.180; H 3.354 1.193 0.783; H -1.980 -3.214 -3.067; H -2.856 -2.430 -1.741; H -1.577 -3.615 -1.392; H 2.338 -2.997 -1.626; H 1.373 -3.580 -2.993; H 0.820 -3.876 -1.339; H -1.874 -0.721 4.430; H -2.678 0.196 3.144; H -1.209 0.836 3.916; H 2.517 -0.371 3.259; H 1.479 -1.086 4.504; H 1.188 0.574 3.969; H -1.176 4.483 -1.475; H -2.258 3.084 -1.575; H -0.810 3.172 -2.603; H 2.936 2.517 -1.460; H 2.178 4.117 -1.400; H 1.587 2.910 -2.550; H 0.215 1.375 -2.926; H -0.356 -3.210 0.259; H 0.141 1.835 2.667"}}}, "run_times": ["r²SCAN single point on a molecule, to choose its spin, in VASP, 2 runs (67 atoms): 51 to 90 s each on 32 vCPUs (AMD EPYC, Intel Xeon).", "rev-vdW-DF2 relaxation of a crystal and its cell in VASP (134 atoms): 320 s on 16 vCPUs (AMD EPYC).", "rev-vdW-DF2 force constants of a crystal by finite differences in VASP (134 atoms): 3,767 s on 16 vCPUs (AMD EPYC).", "phonons and free energies from the force constants, in Phonopy (134 atoms): 4 s on 4 vCPUs (AMD EPYC).", "single points on a crystal, up to r²SCAN+rVV10, in VASP (134 atoms): 842 s on 16 vCPUs (AMD EPYC).", "single points on a crystal, up to PBE0, in VASP (134 atoms): 3,398 s on 16 vCPUs (AMD EPYC).", "rev-vdW-DF2 single point on a molecule in its crystal's shape, in VASP (67 atoms): 102 s on 32 vCPUs (AMD EPYC).", "a search of a molecule's shapes, with the learned potential OrbMol-v2 (67 atoms): 332 s on 8 vCPUs (Intel Xeon).", "rev-vdW-DF2 relaxation of a molecule in VASP, 2 runs (67 atoms): 523 to 1,025 s each on 32 vCPUs (AMD EPYC).", "rev-vdW-DF2 force constants of a molecule by finite differences in VASP, 3 runs (67 atoms): 1,384 to 1,563 s each on 32 vCPUs (AMD EPYC, Intel Xeon).", "single points on a molecule, up to r²SCAN+rVV10, in VASP (67 atoms): 220 s on 32 vCPUs (AMD EPYC).", "single points on a molecule, up to PBE0, in VASP (67 atoms): 180 s on 32 vCPUs (AMD EPYC)."]}